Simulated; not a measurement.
{"formula": "AlN", "space_group": "P6_3mc", "property": "electric field gradients and quadrupole couplings", "method": {"name": "r²SCAN", "program": "dft", "known_error": "In our tests on 74 crystals, 83 quadrupole couplings of various elements lay typically 10% from the measured ones, and within 25% four times in five, though small ones can be far off."}, "notes": ["The gradients are for atoms at rest. Vzz is the tensor's principal value of largest size. A coupling is the size of eQVzz/h, for the isotope's tabulated quadrupole moment Q (Stone, IAEA, INDC(NDS)-0833, 2021).", "The remaining notes are on the crystal's structure and ground state.", "The gap in r²SCAN is typically 20 to 30% too narrow, by our tests."], "caution": "The crystal's structure or ground state is in some doubt; see the notes after the results.", "values": {"sites": {"Al": {"Vzz_1e21_V_per_m2": 0.48, "asymmetry": 0.0, "Vzz_axis": "along c (towards a neighbouring N)", "isotope": "27Al", "quadrupole_coupling_size_MHz": 1.71, "highest_NQR_line_MHz": 0.512}, "N": {"Vzz_1e21_V_per_m2": 0.0}}}, "structure": {"cell": {"a": 3.107, "c": 4.978}, "sites": [["Al", "2b", "1/3", "2/3", 0], ["N", "2b", "1/3", "2/3", 0.3816]], "relaxed_in": "r²SCAN", "starting_structure": "a measured one from the Crystallography Open Database"}, "measured": ["The measured quadrupole coupling of its Al atoms is 1.914 MHz, for ²⁷Al, by nuclear magnetic resonance, on a single crystal (Zeman et al., Molecules, 2020).", "The measured quadrupole coupling of its N atoms is 0.00819 MHz, for ¹⁴N, by nuclear magnetic resonance, on a single crystal (Zeman et al., Molecules, 2020)."], "ground_state": {"method": "r²SCAN", "program": "dft", "energy_above_hull_meV_per_atom": 0, "magnetic_order": "none"}, "notes_on_the_results": {"notes": ["By Löwdin's projections, Al's p orbital along the axis of Vzz holds 0.44 electrons, and the two across it 0.45 each on average. These counts move charge from anions to cations, so they compare only between sites with like neighbours, and to about 0.03 electron. So small an imbalance says little about the gradient.", "At N, Vzz is under 0.005 in size, and is counted as zero.", "The remaining notes are on the crystal's structure and ground state.", "Only estimates put some other structures of this formula higher, so one may still be lower. They rest partly on a stored DFT result in the DFT code's r²SCAN, and partly on structures that a learned potential relaxed, and DFT didn't."]}, "run_times": {"this_property": ["r²SCAN single point with electric field gradients (4 atoms, 1,152 k-points): 7 s on 4 vCPUs (Intel Xeon).", "r²SCAN single point (4 atoms, 1,152 k-points): 7 s on 4 vCPUs (Intel Xeon).", "Together these used 56 vCPU-seconds."]}}